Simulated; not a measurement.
{"formula": "(NH4)6Sb4(SO4)3F12", "space_group": "P3", "property": "relaxed structure and ground state", "method": {"name": "r²SCAN+rVV10", "program": "dft", "spin_orbit_shift_from": {"band gap": "r²SCAN+rVV10+SOC", "formation energy": "r²SCAN+rVV10+SOC"}, "in_general": "The crystal is relaxed with density functional theory in a plane-wave PAW code, using r²SCAN+rVV10, with spin. That is r²SCAN, a meta-GGA functional, with the nonlocal rVV10 term for dispersion forces. DFT starts from a learned potential's guess (PET-MAD or PET-OMat) where that lies near the starting structure, and from the starting structure too where the guess goes far. A few collinear magnetic orders are tried wherever a moment survives, and the relaxation keeps the starting symmetry unless such an order lowers it. All this is at 0 K, for perfectly ordered crystals, without zero-point energy, spin–orbit coupling or a Hubbard U."}, "values": {"volume_Å3_per_atom": 9.9, "density_g_per_cm3": 3.06, "formation_energy_eV_per_atom": -1.348, "cohesive_energy_eV_per_atom": 3.81, "band_gap_eV": 4.57, "least_direct_gap_eV": 4.57, "formation_energy_with_spin_orbit_eV_per_atom": -1.345, "band_gap_with_spin_orbit_eV": 4.54, "magnetic_order": "none"}, "structure": {"cell": {"a": 16.797, "c": 7.415}, "sites": [["N", "3d", 0.0211, 0.2666, 0], ["N", "3d", 0.0571, 0.4885, 0.7067], ["N", "3d", 0.1341, 0.7418, 0.4813], ["N", "3d", 0.2664, 0.2355, 0.7831], ["N", "3d", 0.3878, 0.12, 0.3529], ["N", "3d", 0.4597, 0.3931, 0.1508], ["H", "3d", 0.0021, 0.5638, 0.1687], ["H", "3d", -0.0225, 0.204, 0.058], ["H", "3d", 0.0291, 0.7943, 0.7607], ["H", "3d", 0.0423, 0.2565, 0.8762], ["H", "3d", 0.0423, 0.479, 0.5705], ["H", "3d", 0.1165, 0.6834, 0.4084], ["H", "3d", 0.0773, 0.5545, 0.7449], ["H", "3d", 0.0779, 0.3006, 0.0809], ["H", "3d", 0.1077, 0.4731, 0.7349], ["H", "3d", 0.091, 0.7669, 0.4503], ["H", "3d", 0.2004, 0.7894, 0.4479], ["H", "3d", 0.1316, 0.7277, 0.6157], ["H", "3d", 0.2589, 0.1739, 0.741], ["H", "3d", 0.2814, 0.2447, 0.919], ["H", "3d", 0.3154, 0.0111, 0.987], ["H", "3d", 0.3187, 0.2873, 0.7094], ["H", "3d", 0.3317, 0.119, 0.2962], ["H", "3d", 0.3909, 0.0624, 0.3182], ["H", "3d", 0.405, 0.3283, 0.1726], ["H", "3d", 0.383, 0.1217, 0.4903], ["H", "3d", 0.4471, 0.1767, 0.3112], ["H", "3d", 0.4455, 0.0012, 0.7753], ["H", "3d", 0.5111, 0.4087, 0.2432], ["H", "3d", 0.4837, 0.3982, 0.0215], ["Sb", "1a", 0, 0, 0.0071], ["Sb", "1b", "1/3", "2/3", 0.4813], ["Sb", "1c", "2/3", "1/3", 0.3913], ["Sb", "3d", 0.019, 0.1529, 0.5064], ["Sb", "3d", 0.2246, 0.7299, 0.9819], ["Sb", "3d", 0.5016, 0.202, 0.8694], ["S", "3d", 0.1209, 0.5133, 0.254], ["S", "3d", 0.1957, 0.1765, 0.2332], ["S", "3d", 0.4967, 0.3652, 0.6036], ["O", "3d", 0.0175, 0.8208, 0.4221], ["O", "3d", 0.0445, 0.8816, 0.1175], ["O", "3d", 0.0314, 0.4495, 0.3332], ["O", "3d", 0.1278, 0.4841, 0.0671], ["O", "3d", 0.1311, 0.6068, 0.2433], ["O", "3d", 0.201, 0.0898, 0.2389], ["O", "3d", 0.1961, 0.5165, 0.365], ["O", "3d", 0.2827, 0.2521, 0.1672], ["O", "3d", 0.4158, 0.3718, 0.5546], ["O", "3d", 0.4721, 0.2664, 0.61], ["O", "3d", 0.5305, 0.4057, 0.7864], ["O", "3d", 0.5718, 0.4138, 0.4702], ["F", "3d", 0.0555, 0.2659, 0.3768], ["F", "3d", 0.1011, 0.6604, 0.8646], ["F", "3d", 0.1041, 0.0345, 0.8406], ["F", "3d", 0.1014, 0.2357, 0.6985], ["F", "3d", 0.1697, 0.7869, 0.1198], ["F", "3d", 0.1818, 0.4285, 0.7882], ["F", "3d", 0.2361, 0.6555, 0.6478], ["F", "3d", 0.2487, 0.0747, 0.6201], ["F", "3d", 0.3963, 0.2059, 0.9706], ["F", "3d", 0.4163, 0.0997, 0.7186], ["F", "3d", 0.4633, 0.0976, 0.0393], ["F", "3d", 0.5605, 0.2764, 0.2248]], "relaxed_in": "r²SCAN+rVV10", "starting_structure": "one from the Crystallography Open Database (Waskowska and Lis, Acta Crystallographica C (39,1983-), 1988), to which we added H by geometry, and in which we moved one misplaced Sb site", "before_relaxation": {"space_group": "P3", "cell": {"a": 17.07, "c": 7.515}, "sites": [["N", "3d", 0.0291, 0.2685, 0], ["N", "3d", 0.0606, 0.4868, 0.6887], ["N", "3d", 0.131, 0.7407, 0.4645], ["N", "3d", 0.2683, 0.2304, 0.7914], ["N", "3d", 0.3896, 0.12, 0.3543], ["N", "3d", 0.4556, 0.3905, 0.1487], ["H", "3d", 0.0015, 0.5717, 0.1552], ["H", "3d", 0.0134, 0.2389, 0.1181], ["H", "3d", 0.0231, 0.7862, 0.7935], ["H", "3d", 0.0321, 0.2271, 0.9116], ["H", "3d", 0.0649, 0.4764, 0.5604], ["H", "3d", 0.0701, 0.6901, 0.4951], ["H", "3d", 0.0831, 0.5519, 0.7094], ["H", "3d", 0.0885, 0.3248, 0.0068], ["H", "3d", 0.0976, 0.4678, 0.7576], ["H", "3d", 0.1286, 0.7973, 0.4541], ["H", "3d", 0.1507, 0.7278, 0.3498], ["H", "3d", 0.1744, 0.7477, 0.559], ["H", "3d", 0.2539, 0.1733, 0.7308], ["H", "3d", 0.288, 0.2295, 0.9149], ["H", "3d", 0.3011, 0.0178, 0.9634], ["H", "3d", 0.3174, 0.2821, 0.7264], ["H", "3d", 0.3272, 0.1076, 0.3327], ["H", "3d", 0.391, 0.0629, 0.3463], ["H", "3d", 0.4074, 0.3271, 0.1287], ["H", "3d", 0.4094, 0.1465, 0.4744], ["H", "3d", 0.4307, 0.1632, 0.2639], ["H", "3d", 0.4545, 0.0033, 0.7273], ["H", "3d", 0.4872, 0.3947, 0.2617], ["H", "3d", 0.4993, 0.4105, 0.0491], ["Sb", "1a", 0, 0, 0.0077], ["Sb", "1b", "1/3", "2/3", 0.4666], ["Sb", "1c", "2/3", "1/3", 0.3711], ["Sb", "3d", 0.0239, 0.1556, 0.514], ["Sb", "3d", 0.2175, 0.7233, 0.9621], ["Sb", "3d", 0.5045, 0.199, 0.8701], ["S", "3d", 0.1272, 0.5138, 0.2346], ["S", "3d", 0.1971, 0.1687, 0.2434], ["S", "3d", 0.4978, 0.3628, 0.6027], ["O", "3d", 0.0105, 0.8224, 0.4264], ["O", "3d", 0.0339, 0.8732, 0.1232], ["O", "3d", 0.0396, 0.4502, 0.3115], ["O", "3d", 0.1317, 0.4834, 0.0532], ["O", "3d", 0.1349, 0.6034, 0.2238], ["O", "3d", 0.1972, 0.0808, 0.2483], ["O", "3d", 0.2011, 0.5183, 0.3431], ["O", "3d", 0.2824, 0.2392, 0.1832], ["O", "3d", 0.4187, 0.3699, 0.5562], ["O", "3d", 0.4739, 0.2661, 0.6073], ["O", "3d", 0.5281, 0.4014, 0.783], ["O", "3d", 0.5714, 0.4124, 0.4723], ["F", "3d", 0.063, 0.2652, 0.3803], ["F", "3d", 0.0971, 0.6531, 0.8515], ["F", "3d", 0.1016, 0.0297, 0.8492], ["F", "3d", 0.1081, 0.2343, 0.6973], ["F", "3d", 0.163, 0.7776, 0.0988], ["F", "3d", 0.189, 0.4282, 0.776], ["F", "3d", 0.2374, 0.6546, 0.6256], ["F", "3d", 0.2452, 0.0628, 0.6238], ["F", "3d", 0.4, 0.2003, 0.9679], ["F", "3d", 0.4201, 0.0981, 0.7242], ["F", "3d", 0.4756, 0.1054, 0.0465], ["F", "3d", 0.5625, 0.282, 0.2136]]}}, "notes_on_the_results": {"notes": ["Relaxed (NH₄)₆Sb₄(SO₄)₃F₁₂: space group P3, 183 atoms in the primitive cell, 9.90 Å³ per atom, 3.06 g/cm³", "Neighbours: N1, N2, N3, N4, N5 and N6 have 4 H at 1.02 to 1.03 Å. H1, H2, H5, H6, H10, H14, H16, H18, H19, H23 and H24 have 1 N at 1.03 Å, and face 1 O at 1.80 to 1.99 Å (N–H···O 148 to 178°). H3, H4, H7, H9, H13, H20, H21 and H22 have 1 N at 1.02 to 1.03 Å, and face 1 F at 1.79 to 1.99 Å (N–H···F 131 to 176°). H8, H12 and H15 have 1 N at 1.02 to 1.03 Å, and face 1 F at 2.00 to 2.20 Å (N–H···F 152 to 163°). H11 and H17 have 1 N at 1.02 Å, and face 1 O at 2.00 to 2.04 Å (N–H···O 144 to 164°). Sb1, Sb2 and Sb3 have 3 F at 1.98 Å and 3 O at 2.57 to 2.62 Å [SbF₃ trigonal pyramid]. Sb4 has 4 F (3 at 1.93 to 1.99 and 1 at 2.77 Å) and 2 O at 2.49 and 2.55 Å. Sb5 has 4 F (3 at 1.92 to 2.00 and 1 at 2.82 Å) and 2 O at 2.39 and 2.69 Å [1 more O at 3.19 Å]. Sb6 has 3 F (2 at 1.95 and 1 at 1.99 Å) and 2 O at 2.38 and 2.55 Å. S1, S2 and S3 have 4 O at 1.46 to 1.50 Å. O1, O2, O4, O6, O7, O10, O11 and O12 have 1 S at 1.48 to 1.50 Å and 1 Sb at 2.38 to 2.62 Å (S–O–Sb 116 to 123°). O3, O8 and O9 have 1 S at 1.46 Å. O5 has 1 S at 1.49 Å and 1 Sb at 2.69 Å (S–O–Sb 124°). F1, F5, F9 and F11 have 1 Sb at 1.92 to 1.99 Å. F2, F6, F8, F10 and F12 have 1 H at 1.79 to 1.91 Å on another atom and 1 Sb at 1.95 to 2.00 Å. F3 and F7 have 2 Sb (1 at 1.98 and 1 at 2.77 to 2.82 Å) (138° apart). F4 has 2 H at 1.79 and 1.82 Å on other atoms and 1 Sb at 1.99 Å.", "The strongest bonds, judged by their lengths, form separate Sb₄S₃O₁₂F₁₂, Sb₃S₃O₁₂F₉, NH₄ and SbF₃ groups, and the shortest contact between those is H–F at 1.79 Å. Between atoms other than H it is Sb–O at 2.62 Å.", "DFT ends in this structure both from the starting structure and from a learned potential's guess.", "Formation energy: −1.348 eV per atom, from N₂ molecules, H₂ molecules, rhombohedral Sb (space group R-3m), orthorhombic S₈ (space group Fddd), O₂ molecules and F₂ molecules.", "Magnetism: no moments survive from a start with parallel spins.", "Band gap (r²SCAN+rVV10): 4.57 eV, direct, at Γ.", "Band gap in r²SCAN+rVV10, with spin–orbit coupling: 4.54 eV, against 4.57 eV without it. With it the gap is direct, or nearly so.", "In r²SCAN+rVV10 the coupling raises the formation energy by 0.003 eV per atom, to −1.345."]}, "run_times": {"this_calculation": ["The learned potential PET-MAD, first guess at the structure, which DFT may not use (183 atoms): 2.9 min on 4 vCPUs (Intel Xeon).", "r²SCAN+rVV10 single point, 3 runs (183 atoms, 9 k-points): from 31 s to 64 s (spin-polarised) on 16 vCPUs (AMD EPYC), summing to 2.4 min.", "r²SCAN+rVV10 relaxation, 3 runs (183 atoms): from 62 s (24 k-points, 2 steps) to 3.5 min (9 k-points, 13 steps) on 16 vCPUs, summing to 8.0 min.", "r²SCAN+rVV10 single point with band energies, 2 runs (183 atoms, 9 k-points): 1.7 min (bands at 19 k-points) and 4.4 min (bands at 26 k-points) on 16 vCPUs.", "r²SCAN+rVV10+SOC single point with band energies (183 atoms, 9 k-points, bands at 7 k-points): 14 min on 16 vCPUs (Intel Xeon).", "Together these used 8.4 vCPU-hours."]}}